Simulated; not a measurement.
{"formula": "VFe6Al5", "space_group": "C2/m", "property": "magnetic moments under pressure", "method": {"name": "r²SCAN, from cells of slightly less and more volume with the shape and atoms relaxed, at 0 K", "program": "dft", "known_error": "In our tests of r²SCAN on three strongly magnetic metals, the net moment's fall with pressure was within 12% of the measured one in two of them, but three times too small in YFe₂, and in 29 crystals whose d ln m/d ln V was 1 or more, another meta-GGA found no magnetic order in half, and typically differed by a factor of two in the rest."}, "notes": ["The remaining notes are on the crystal's structure and ground state.", "r²SCAN puts the magnetic metals Cr, Fe and Co too low in energy beside many of their compounds, so one that has been made can seem unstable, most of all where that element is among its competing phases.", "r²SCAN can give a metal moments that are too large, or that the real one lacks, and can choose the wrong order."], "caution": "The crystal's structure or ground state is in some doubt; see the notes after the results.", "values": {"log_moment_slope_with_log_volume": 3.41, "hydrostatic_bulk_modulus_GPa": 109}, "structure": {"cell": {"a": 12.783, "b": 5.837, "c": 4.066, "beta": 105.82}, "sites": [["V", "2a", 0, 0, 0], ["Fe", "4h", 0, 0.2447, 0.5], ["Fe", "8j", 0.1721, 0.2476, 0.139], ["Al", "2b", 0, 0.5, 0], ["Al", "4i", 0.1614, 0, 0.636], ["Al", "4i", 0.3391, 0, 0.3659]], "relaxed_in": "r²SCAN", "starting_structure": "a calculated one from the Alexandria database"}, "ground_state": {"method": "r²SCAN", "program": "dft", "energy_above_hull_meV_per_atom": 72, "magnetic_order": "antiferromagnetic"}, "notes_on_the_results": {"notes": ["With 2% less and more volume (steps of 0.02 in ln V), and the shape and atoms relaxed, in the same magnetic order, the pressure changes by +2.17 and −2.19 GPa, which is a bulk modulus of 109 GPa. Each 1% of volume changes a by 0.38%, b by 0.26% and c by 0.35%, and the angles too.", "The integral of the spin density's size, which is 1.03 μB per atom, changes by −7.57% when squeezed and by +6.07% when stretched, so d ln m/d ln V is 3.41.", "The remaining notes are on the crystal's structure and ground state.", "The crystal's relaxation began in space group Immm with 12 atoms in the primitive cell, and didn't keep that symmetry.", "Against the structure on which the magnetic orders were first compared, the lowest one's relaxation strains the crystal by up to 2.4% and shifts atoms by up to 0.13 Å."]}, "run_times": {"this_property": ["r²SCAN relaxation in a fixed cell, 9 runs (24 atoms, 288 k-points, spin-polarised): from 84 s (2 steps) to 2.5 min (4 steps) on 16 vCPUs (AMD EPYC), summing to 17 min."]}}